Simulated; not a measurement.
{"formula": "AgInGeTe4", "space_group": "I-4", "property": "point defect", "of": {"defect": "Sb on Ge's site"}, "method": {"name": "r²SCAN+rVV10 supercell at one k-point, searched from several starting structures in PBEsol, corrected for its size, and set against HSE06's band edges", "program": "VASP 6.6.1, with our DFT code for the band edges and the permittivity, and pydefect 0.10.1 for the correction"}, "notes": ["Charges from +1 to −1 were calculated, in a supercell of 56 atoms whose images lie 12.3 Å apart. There, at one mean-value k-point, away from Γ, VASP relaxed nine defect structures with PBEsol, and then, with r²SCAN+rVV10, the best at each charge that the defect held. A relaxation stops, often at its first step in the second functional, once it is predicted to gain under 4 meV more in the first or 8 meV in the second, and that gain is counted. One that runs out of steps may have up to 50 meV left. The size correction (after Kumagai and Oba) uses a static permittivity of 13.3 to 14.3 by axis.", "Only the nearest neighbours are listed, so longer bonds may be left out.", "The remaining notes are on the crystal's structure and ground state.", "r²SCAN+rVV10 puts Cu's and Ag's filled d levels too high, so such a compound's gap is typically 0.6 to 1.1 eV too narrow, and can close.", "With spin–orbit coupling a gap in r²SCAN+rVV10 is usually too narrow, so it needn't be nearer the real one than the gap without."], "caution": "Some of these results are doubtful; see the notes after them.", "structure": {"cell": {"a": 6.145, "c": 11.901}, "sites": [["Ag", "2a", 0, 0, 0], ["In", "2c", 0, 0.5, 0.25], ["Ge", "2b", 0, 0, 0.5], ["Te", "8g", 0.2054, 0.2677, 0.6329]], "relaxed_in": "r²SCAN+rVV10", "starting_structure": "a guess, made by putting other elements into another crystal's structure, and relaxing or resizing it with learned potentials"}, "values": {"host_band_gap_eV": 1.35, "stable_charges": [1, 0], "further_charges_may_be_stable": true, "transition_levels": [{"charges": "+1/0", "above_valence_band_eV": 0.75, "below_conduction_band_eV": 0.6}], "formation_energy_with_fermi_level_at_valence_band_top_eV": {"+1": 0.25, "0": 0.99}, "formation_energy_with_fermi_level_in_mid_gap_eV": 0.92, "growth_for_these_energies": {"favours_the_defect": "most", "chemical_potentials_from_elements_at_0_K_eV": {"Sb": -0.32, "Ge": -0.23}, "in_equilibrium_with": ["elemental Te", "solid AgInTe₂ from the Materials Project", "solid Sb₂Te₃ from the Materials Project"]}, "unpaired_electrons": {"+1": 0, "0": 1}, "capture_of_a_carrier": {"charge_before": 0, "captures": "hole", "zero_phonon_line_eV": 0.75, "relaxation_energy_eV": 0.15, "mean_phonon_energy_meV": 14, "huang_rhys_factor": 10.6, "classical_barrier_to_nonradiative_capture_eV": 0.61, "emission_peak_if_radiative_eV": 0.6, "emission_width_at_300_K_eV": 0.21}}, "ground_state": {"method": "r²SCAN+rVV10", "program": "our DFT code", "energy_above_hull_meV_per_atom": 0, "magnetic_order": "none"}, "notes_on_the_results": {"notes": ["Aligned by the mean electrostatic potential, HSE06's valence-band top lies 0.22 eV below r²SCAN+rVV10's, and its conduction-band bottom 0.20 eV above r²SCAN+rVV10's, whose gap is 0.93 eV with the supercell's settings. These values leave out spin–orbit coupling, which narrows the ground state's gap by 0.24 eV. Unless it is said below, a deep level stays put while those edges move, so its depth changes by that edge's shift.", "It isn't clear whether one of its orbitals shifts with a band edge from r²SCAN to HSE06, which leaves its acceptor level (between 1.03 and 1.35 eV above the valence-band top) unsettled.", "At a charge of +1, it has 4 Te at 2.78 to 2.82 Å, where Ge had 4 Te at 2.61 Å. At a charge of 0, with one unpaired electron and 76% of the atoms' spin on four Te and one Sb, it has 4 Te at 2.84 to 2.88 Å, where Ge had 4 Te at 2.61 Å.", "At a charge of 0 the defect can capture a hole from the valence-band top, which frees 0.75 eV. The atoms then move, by 4.0 amu^½ Å in mass-weighted distance, and give 0.15 eV to phonons, so the emission peaks at 0.60 eV. By the forces that set off that motion, the phonons' mean energy is 14 meV, and so the Huang–Rhys factor is 11. That makes the band 0.11 eV wide at half its height in the cold, and 0.21 eV at 300 K. The two states' parabolas cross 0.61 eV up, which is the classical barrier to capture without light. Any error in HSE06's gap passes into these energies. Stiff modes rule the phonons' mean energy, so the Huang–Rhys factor is a lower bound. In our tests in GaN, this method's emission peaks were 0.15 to 0.9 eV too low.", "At a charge of −1 the extra electrons spread widely from each of the search's usual starting structures that settled in PBEsol, whose conduction band lies too low. So three distorted starting structures were relaxed again at a k-point where that band lies 0.10 eV higher. The lowest structure that kept those electrons localised gave no such state back at the usual k-point, with its atoms held. A DX centre isn't ruled out.", "These numbers aren't settled, and are only for information. With the Fermi level at the valence-band top, the formation energy came out at 2.42 eV at a charge of −1."], "on_the_method": {"known_error": "Twenty donors' levels were 0.15 eV from measured ones on average, but the seven deeper than 0.1 eV were 0.4 off and the worst 1.4; formation energies were 0.5 eV off for Schottky and Frenkel pairs, nearly all in halides, and a like calculation of neutral oxygen vacancies was 0.8 eV off."}}, "run_times": {"this_property": ["Our DFT code, r²SCAN single point, 2 runs (7 atoms): 10 s (4×4×4 k-mesh) and 28 s (200 k-points) on 4 vCPUs (AMD EPYC).", "Our DFT code, r²SCAN single point with band energies, 2 runs (7 atoms, 5×5×5 k-mesh): 14 s (bands at 6 k-points) and 27 s (bands at 87 k-points) on 4 vCPUs (AMD EPYC).", "Our DFT code, HSE06 single point with band energies (7 atoms, 75 k-points, bands at 2 k-points): 72 s on 16 vCPUs (AMD EPYC).", "Our DFT code, HSE06 single point (7 atoms, 75 k-points): 80 s on 16 vCPUs (AMD EPYC).", "Our DFT code, r²SCAN single point with band energies (7 atoms, 75 k-points, bands at 4 k-points): 8 s on 4 vCPUs (AMD EPYC).", "Our DFT code, r²SCAN DFPT Γ-point phonons, permittivity and Born charges with their ground state (7 atoms, 5×5×5 k-mesh, 7×7×7 k-mesh for the density and further k-points of its own for the field's response): 2.8 min on 16 vCPUs (AMD EPYC).", "pydefect, finite-size charge corrections, 11 runs: 2 to 3 s each on 4 vCPUs (Intel Xeon), summing to 24 s.", "Its runs, timed or not, include those on the perfect crystal, and any on an element, but not those behind its hull of competing phases."]}}